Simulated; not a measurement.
{"material": "amorphous Si₉₁La₉ oxide", "family": "silicate glasses and oxynitrides", "design": {"base": "Si", "second": "La", "second_percent": 9, "third": null, "third_percent": 0, "fourth": null, "fourth_percent": 0, "nitrogen": 0}, "nominal_atomic_percent": {"La": 3.05, "O": 66.16, "Si": 30.8}, "method": "One cell of this glass, which learned potentials quenched from the melt and DFT then relaxed. One cell's values scatter about the glass's. Springs kept the hot anions from pairing. So fast a quench leaves more disorder than a real glass has, and the composition may really crystallise or unmix. VASP then calculated the cells in r²SCAN+rVV10 at one k-point, without spin. A cell counts as relaxed if no force is over 0.15 eV/Å. A learned potential proposes how the ions follow a strain or a field, and directions in which it slides are pinned. That can leave one cell's modulus a fifth too high. The moduli are Voigt's averages, an upper bound. Neighbours are counted within 1.32 times the cation's usual distance to its three nearest anions, and their means are over the cations. The mean bond length averages each kind of bond's median. The formation energy is from the elements' crystals and molecules, whose runs had their own cutoff and k-meshes, with no correction. The electrons' responses are plain r²SCAN's. The spectrum is of independent electrons on a finer mesh, with the empty bands raised by HSE06's shift. Tauc's line is fitted where α is 30,000 to 200,000 per cm, and no gap is given where it ends well below the cells' lowest transitions. The index is at 633 nm, from ε∞ in a finite field, with that spectrum's dispersion.", "check_against_measurements": {"summary": "Against measurements on dense films and bulk glasses of oxides and oxynitrides, this method's mean error, and its root-mean-square error in a change, were: density 1% low and 5% (45 cases); Young's modulus 18% low and 21% (29 cases); index 1% high and 3% (34 cases); dielectric constant κ 3% low and 37% (76 cases); Tauc gap 13% low and 23% (31 cases, and 1 with no value). Over amorphous materials of all sorts, they were 1% high and 2% for 50 bond lengths, and 1% high and 13% for 53 coordination numbers. No formation energy or thermal conductivity was compared.", "properties": {"density": {"bar": "met", "least_change_taken_as_resolved": "12%"}, "Young's modulus": {"bar": "missed, with an error in a change of 21% (23% among films), against a bar of 11% and 64% for predicting no change", "least_change_taken_as_resolved": "26%"}, "refractive index": {"bar": "missed, with an error in a change of 4.1% among films, against a bar of 3.5% and 19% for predicting no change", "least_change_taken_as_resolved": "7%"}, "dielectric constant κ": {"bar": "missed, with an error in a change of 37% (45% among films), against a bar of 15% and 90% for predicting no change", "least_change_taken_as_resolved": "57%"}, "Tauc gap": {"bar": "missed, with an error in a change of 23%, against a bar of 9% and 39% for predicting no change", "least_change_taken_as_resolved": "26%"}, "mean bond length": {"bar": "missed, with an error in a change of 2.7% among films, against a bar of 2% and 22% for predicting no change", "least_change_taken_as_resolved": "4%"}, "mean coordination number": {"bar": "missed, with an error in a change of 13% (15% among films), against a bar of 10% and 69% for predicting no change", "least_change_taken_as_resolved": "17%"}}}, "atoms_in_the_cell": {"La": 2, "O": 65, "Si": 31}, "density_g_per_cm3": 2.686, "youngs_modulus_gpa": 71.651, "mean_coordination": 4.061, "mean_bond_length_angstrom": 1.676, "formation_energy_ev_per_atom": -3.01, "static_dielectric_constant": 5.137, "refractive_index": 1.54, "tauc_gap_ev": 6.731, "bulk_modulus_gpa": 48.838, "shear_modulus_gpa": 28.535, "electronic_dielectric_constant": 2.348, "hse06_gap_between_levels_at_gamma_ev": 6.526, "failures": [], "structure_from_the_learned_potential": {"cubic_cell_side_angstrom": 11.089, "positions_angstrom": {"La": [[7.784, 0.817, 5.81], [9.62, 8.482, 6.493]], "O": [[0.414, 6.912, 7.847], [0.826, 11.043, 8.414], [7.627, 10.156, 9.197], [4.023, 1.265, 3.07], [5.078, 10.245, 9.652], [3.767, 2.775, 0.925], [0.23, 3.626, 3.988], [1.625, 5.974, 1.785], [9.958, 5.881, 3.978], [3.201, 6.682, 3.935], [0.961, 1.764, 0.815], [5.329, 1.768, 10.266], [5.534, 3.378, 2.787], [2.771, 6.847, 6.433], [4.325, 0.891, 5.558], [3.859, 3.95, 9.627], [8.319, 8.71, 0.236], [5.393, 10.987, 1.076], [9.38, 4.089, 5.738], [0.373, 6.717, 10.611], [7.526, 9.041, 5.636], [3.13, 0.386, 10.742], [7.427, 2.362, 4.268], [1.015, 1.22, 4.042], [5.931, 10.41, 7.065], [2.441, 6.08, 9.099], [0.764, 4.221, 0.03], [0.697, 5.333, 5.823], [1.63, 2.293, 9.551], [9.198, 4.13, 8.259], [10.183, 2.436, 9.949], [5.714, 4.329, 0.25], [8.661, 1.568, 7.755], [4.955, 8.069, 5.583], [7.673, 10.819, 2.471], [10.073, 5.498, 1.405], [7.923, 4.602, 2.769], [5.534, 10.448, 3.774], [2.285, 10.886, 1.948], [2.764, 1.406, 7.512], [4.684, 6.465, 10.22], [0.726, 10.468, 11.021], [9.865, 11.004, 5.099], [4.812, 5.53, 7.844], [7.831, 2.216, 1.674], [6.193, 8.262, 7.973], [6.795, 6.584, 0.623], [0.467, 7.977, 5.538], [1.515, 8.656, 9.315], [0.439, 9.853, 3.403], [10.041, 9.521, 9.448], [4.269, 6.268, 1.642], [4.913, 5.438, 5.365], [8.436, 7.241, 2.473], [2.453, 8.357, 2.206], [6.277, 8.694, 1.968], [2.663, 3.387, 3.08], [2.418, 2.872, 5.494], [2.992, 10.077, 4.218], [4.75, 3.122, 6.732], [8.876, 0.184, 0.191], [8.776, 6.447, 6.879], [0.078, 2.312, 7.511], [6.996, 4.43, 6.78], [9.981, 0.811, 2.567]], "Si": [[3.93, 5.509, 9.17], [4.152, 0.111, 4.168], [9.062, 5.753, 2.644], [10.606, 4.731, 4.913], [10.822, 0.193, 3.835], [8.567, 4.867, 6.944], [9.739, 2.589, 8.348], [0.545, 9.923, 9.535], [0.535, 2.718, 10.656], [6.179, 10.262, 2.297], [1.798, 0.396, 0.576], [5.409, 4.605, 6.667], [1.992, 9.702, 2.982], [4.051, 2.766, 2.512], [7.18, 3.142, 2.899], [8.732, 9.942, 10.364], [3.568, 2.108, 6.32], [1.191, 7.065, 9.263], [4.734, 0.311, 10.736], [1.57, 2.747, 4.118], [5.356, 5.91, 0.483], [6.18, 9.788, 8.592], [4.702, 3.186, 10.769], [3.977, 6.772, 5.342], [8.627, 0.794, 1.695], [6.137, 8.823, 6.391], [0.439, 5.622, 0.729], [1.31, 1.5, 8.187], [2.898, 6.799, 2.362], [7.491, 7.843, 1.324], [1.146, 6.792, 6.347]]}}, "structure_relaxed_by_dft": {"cubic_cell_side_angstrom": 11.06, "positions_angstrom": {"La": [[7.761, 0.791, 5.789], [9.621, 8.49, 6.506]], "O": [[0.426, 6.915, 7.815], [0.822, 11.04, 8.417], [7.605, 10.105, 9.168], [4.007, 1.284, 3.121], [5.065, 10.159, 9.666], [3.783, 2.715, 0.91], [0.221, 3.604, 3.976], [1.6, 5.971, 1.778], [9.943, 5.873, 3.981], [3.182, 6.663, 3.914], [0.966, 1.775, 0.833], [5.318, 1.737, 10.187], [5.513, 3.394, 2.773], [2.78, 6.844, 6.413], [4.313, 0.843, 5.586], [3.845, 3.935, 9.595], [8.312, 8.672, 0.238], [5.361, 11.002, 1.089], [9.368, 4.079, 5.743], [0.354, 6.733, 10.579], [7.523, 9.051, 5.647], [3.106, 0.376, 10.684], [7.388, 2.344, 4.259], [1.021, 1.2, 4.026], [5.889, 10.365, 7.066], [2.431, 6.07, 9.093], [0.725, 4.232, 0.033], [0.722, 5.313, 5.808], [1.627, 2.324, 9.541], [9.163, 4.122, 8.264], [10.148, 2.41, 9.94], [5.713, 4.292, 0.229], [8.629, 1.545, 7.747], [4.966, 8.044, 5.538], [7.65, 10.785, 2.462], [10.014, 5.53, 1.401], [7.897, 4.601, 2.787], [5.511, 10.409, 3.769], [2.325, 10.869, 1.945], [2.756, 1.425, 7.51], [4.693, 6.443, 10.182], [0.713, 10.445, 11.023], [9.852, 10.96, 5.087], [4.781, 5.514, 7.8], [7.797, 2.219, 1.665], [6.177, 8.204, 7.951], [6.795, 6.544, 0.63], [0.473, 7.966, 5.505], [1.532, 8.654, 9.29], [0.431, 9.82, 3.332], [10.023, 9.492, 9.423], [4.255, 6.216, 1.625], [4.904, 5.411, 5.324], [8.385, 7.249, 2.509], [2.484, 8.34, 2.163], [6.228, 8.68, 1.918], [2.638, 3.391, 3.031], [2.44, 2.854, 5.45], [2.969, 10.029, 4.217], [4.761, 3.102, 6.706], [8.844, 0.185, 0.184], [8.776, 6.443, 6.87], [0.068, 2.328, 7.499], [6.985, 4.443, 6.763], [9.951, 0.824, 2.559]], "Si": [[3.92, 5.495, 9.138], [4.13, 0.096, 4.18], [9.024, 5.762, 2.662], [10.588, 4.716, 4.907], [10.798, 0.181, 3.81], [8.554, 4.865, 6.942], [9.698, 2.577, 8.343], [0.551, 9.912, 9.529], [0.523, 2.723, 10.647], [6.149, 10.241, 2.287], [1.801, 0.406, 0.585], [5.401, 4.591, 6.634], [1.996, 9.669, 2.954], [4.04, 2.76, 2.503], [7.153, 3.143, 2.896], [8.711, 9.91, 10.337], [3.57, 2.092, 6.307], [1.19, 7.065, 9.238], [4.712, 0.299, 10.701], [1.569, 2.732, 4.085], [5.357, 5.87, 0.472], [6.152, 9.726, 8.583], [4.7, 3.153, 10.715], [3.976, 6.753, 5.31], [8.597, 0.799, 1.688], [6.126, 8.792, 6.378], [0.408, 5.636, 0.727], [1.305, 1.524, 8.181], [2.894, 6.773, 2.338], [7.464, 7.822, 1.323], [1.157, 6.782, 6.316]]}}, "run_times": ["melt and quench on the learned potential PET-MAD-S 1.6 (with VASP's single points, to correct its pressure), 5 runs (98 to 103 atoms): 4,999 to 7,957 s each on 4 vCPUs (AMD EPYC, Intel Xeon).", "r²SCAN+rVV10 relaxation in VASP, 6 runs (98 to 103 atoms): 268 to 1,241 s each on 16 vCPUs (AMD EPYC, Intel Xeon).", "r²SCAN response to a field in VASP, 4 runs (98 to 103 atoms): 1,172 to 2,334 s each on 16 vCPUs (AMD EPYC, Intel Xeon).", "r²SCAN+rVV10 force constants in VASP, 4 runs (98 to 103 atoms): 522 to 762 s each on 16 vCPUs (AMD EPYC, Intel Xeon).", "r²SCAN+rVV10 elastic constants in VASP, 6 runs (98 to 103 atoms): 852 to 1,592 s each on 16 vCPUs (AMD EPYC, Intel Xeon).", "HSE06 levels in VASP, 4 runs (98 to 103 atoms): 157 to 249 s each on 16 vCPUs (AMD EPYC, Intel Xeon).", "r²SCAN optical spectrum in VASP, 4 runs (98 to 103 atoms): 382 to 855 s each on 16 vCPUs (AMD EPYC, Intel Xeon).", "melt and quench on the learned potential PET-MAD-S 1.6 (98 atoms): 2,945 s on 4 vCPUs (Intel Xeon)."]}